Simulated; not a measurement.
{"formula": "Ag3BiF6", "space_group": "P2_1/c", "property": "electric field gradients and quadrupole couplings", "method": {"name": "r²SCAN", "program": "dft", "known_error": "In our tests on 74 crystals, 83 quadrupole couplings of various elements lay typically 10% from the measured ones, and within 25% four times in five, though small ones can be far off."}, "notes": ["The gradients are for atoms at rest. Vzz is the tensor's principal value of largest size. A coupling is the size of eQVzz/h, for the isotope's tabulated quadrupole moment Q (Stone, IAEA, INDC(NDS)-0833, 2021, and for Bi arXiv:2503.19488). A site's number counts its element's sites in the structure's order. The gradients are calculated with harder PAW data than usual, which can change the gradients at elements other than Bi by about a tenth.", "Spin–orbit coupling is left out, which can move the gradients at and beside Bi. In our tests it moved some heavy elements' by next to nothing, and Bi's in Bi₂Se₃ by over half.", "The remaining notes are on the crystal's structure and ground state.", "r²SCAN puts Cu's and Ag's filled d levels too high, so such a compound's gap is typically 1 to 2 eV too narrow, and can close.", "With spin–orbit coupling a gap in r²SCAN is usually too narrow, so it needn't be nearer the real one than the gap without."], "caution": "Some of these results are doubtful; see the notes after them.", "values": {"sites": {"Ag1": {"Vzz_1e21_V_per_m2": 5.03, "asymmetry": 0.85}, "Ag2": {"Vzz_1e21_V_per_m2": -5.22, "asymmetry": 0.93}, "Bi": {"Vzz_1e21_V_per_m2": 6.5, "asymmetry": 0.5, "Vzz_axis": "at 51° to its shortest bond (to F)", "isotope": "209Bi", "quadrupole_coupling_size_MHz": 66.4, "highest_NQR_line_MHz": 10.8}, "F1": {"Vzz_1e21_V_per_m2": 3.82, "asymmetry": 0.52}, "F2": {"Vzz_1e21_V_per_m2": 5.46, "asymmetry": 0.44}, "F3": {"Vzz_1e21_V_per_m2": -3.99, "asymmetry": 0.37}}}, "structure": {"cell": {"a": 5.985, "b": 6.284, "c": 9.808, "beta": 120.28}, "sites": [["Ag", "2a", 0, 0, 0], ["Ag", "4e", 0.1993, 0.076, 0.7382], ["Bi", "2d", 0.5, 0, 0.5], ["F", "4e", 0.1308, 0.1731, 0.4415], ["F", "4e", 0.2355, 0.7141, 0.4044], ["F", "4e", 0.4152, 0.0912, 0.2545]], "relaxed_in": "r²SCAN", "starting_structure": "a calculated one from the Alexandria database"}, "ground_state": {"method": "r²SCAN", "program": "dft", "energy_above_hull_meV_per_atom": 55, "magnetic_order": "none"}, "notes_on_the_results": {"notes": ["By Löwdin's projections, Bi's p orbital along the axis of Vzz holds 0.42 electrons, and the two across it 0.44 each on average. These counts move charge from anions to cations, so they compare only between sites with like neighbours, and to about 0.03 electron. In our tests an imbalance of under 0.2 electron followed the gradient poorly.", "Where the asymmetry is near 1, Vzz's sign and axis say little."]}, "run_times": {"this_property": ["r²SCAN single point with electric field gradients (20 atoms, 120 k-points, 800 eV cutoff): 34 s on 16 vCPUs (AMD EPYC).", "r²SCAN single point (20 atoms, 120 k-points): 15 s on 16 vCPUs (AMD EPYC).", "Together these used 13 vCPU-minutes."]}}